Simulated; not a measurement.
{"formula": "Fe5Si3", "space_group": "Cmmm", "property": "magnetic moments under pressure", "method": {"name": "r²SCAN, from cells of slightly less and more volume with the shape and atoms relaxed, at 0 K", "program": "dft", "known_error": "In our tests of r²SCAN on three strongly magnetic metals, the net moment's fall with pressure was within 12% of the measured one in two of them, but three times too small in YFe₂, and in 29 crystals whose d ln m/d ln V was 1 or more, another meta-GGA found no magnetic order in half, and typically differed by a factor of two in the rest."}, "notes": ["Those differ slightly, which adds to the error of any difference between the runs, and can by itself fail a check.", "The remaining notes are on the crystal's structure and ground state.", "r²SCAN puts the magnetic metals Cr, Fe and Co too low in energy beside many of their compounds, so one that has been made can seem unstable, most of all where that element is among its competing phases.", "r²SCAN can give a metal moments that are too large, or that the real one lacks, and can choose the wrong order."], "caution": "The crystal's structure or ground state is in some doubt; see the notes after the results.", "structure": {"cell": {"a": 5.525, "b": 7.798, "c": 3.872}, "sites": [["Fe", "2a", 0, 0, 0], ["Fe", "4e", 0.25, 0.25, 0], ["Fe", "4h", 0.2584, 0, 0.5], ["Si", "2b", 0.5, 0, 0], ["Si", "4j", 0, 0.2431, 0.5]], "relaxed_in": "r²SCAN", "starting_structure": "a calculated one from the Alexandria database"}, "values": {"log_moment_slope_with_log_volume": 1.74, "hydrostatic_bulk_modulus_GPa": 250}, "measured": ["Measured on Fe5Si3 (hexagonal P6_3/mcm, P63/mcm): bulk modulus 215 GPa (x-ray diffraction).", "Measured on Fe5Si3 (P63/mcm): bulk modulus 172 GPa (Synchrotron XRD to 96 GPa).", "Measured on Fe5Si3 (hexagonal P6_3/mcm, P63/mcm): bulk modulus 215 GPa (298 K, third-order Birch-Murnaghan fit, high-pressure X-ray diffraction)."], "ground_state": {"method": "r²SCAN", "program": "dft", "energy_above_hull_meV_per_atom": 38, "magnetic_order": "antiferromagnetic"}, "notes_on_the_results": {"notes": ["With 2% less and more volume (steps of 0.02 in ln V), and the shape and atoms relaxed, in the same magnetic order, the pressure changes by +5.26 and −4.74 GPa, which is a bulk modulus of 250 GPa. Each 1% of volume changes a by 0.36%, b by 0.34% and c by 0.30%.", "The integral of the spin density's size, which is 0.67 μB per atom, changes by −3.27% when squeezed and by +3.68% when stretched, so d ln m/d ln V is 1.74.", "The remaining notes are on the crystal's structure and ground state.", "Another structure of this formula, a measured one (COD 9009219) in space group P6_3/mcm, lies 31 meV per atom below the crystal."]}, "run_times": {"this_property": ["r²SCAN relaxation in a fixed cell, 7 runs (16 atoms, 540 k-points, spin-polarised): from 30 s (1 step) to 61 s (4 steps) on 16 vCPUs (AMD EPYC), summing to 4.9 min.", "r²SCAN relaxation in a fixed cell (16 atoms, 540 k-points, spin-polarised, 3 steps): 2.8 min on 16 vCPUs (AMD EPYC).", "Together these used 2.1 vCPU-hours."]}}